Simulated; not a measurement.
{"formula": "KC6OF5·2H2O", "space_group": "C2/c", "property": "orbital make-up of the electronic states", "method": {"name": "r²SCAN+rVV10, with Löwdin's projections of the states", "program": "our DFT code", "known_error": "In our tests on 61 crystals, our DFT code and VASP agreed within 0.05 eV on a centre and 1 point on a share nine times in ten, but another choice of orbitals often changes a share by 10 to 60% of itself, and typically moves a centre by 0.1 eV, or by 0.3 for an early metal's d and 0.7 for a metal's p."}, "notes": ["Our DFT code projects the states on free atoms' orbitals, made orthogonal by Löwdin's method, and our own script averages over energy, so counts and shares are approximate.", "A shell's centre is the mean energy of the middle 80% of its filled states, over all its element's atoms, and its marks are the means around their 10% and 90% points. Its count includes its share of the bonds, so a formally empty shell has one too.", "Energies are from the valence-band top, and states are counted down to −12 eV, or −17 for K 3p. A shell may have gaps between its marks, so its centre is a mean and needn't be a level. Weight in a distant band can pull a mark far out, and the centre too.", "The shares of the highest filled and the lowest empty state are means over any states that are degenerate with them. Those within 0.3 eV can differ, since a flatter band nearby can outweigh that state.", "The remaining notes are on the crystal's structure and ground state.", "The gap in r²SCAN+rVV10 is typically 20 to 30% too narrow, by our tests."], "caution": "Some of these results are doubtful; see the notes after them.", "structure": {"cell": {"a": 9.208, "b": 18.147, "c": 6.775, "beta": 132.77}, "sites": [["K", "4e", 0, 0.0684, 0.25], ["H", "8f", 0.1616, 0.4772, 0.7464], ["H", "8f", 0.1628, 0.4634, 0.0833], ["C", "4e", 0, 0.6471, 0.25], ["C", "4e", 0, 0.8041, 0.25], ["C", "8f", 0.0674, 0.2348, 0.6496], ["C", "8f", 0.0682, 0.311, 0.6517], ["O", "4e", 0, 0.5752, 0.25], ["O", "8f", 0.2496, 0.4895, 0.2552], ["F", "4e", 0, 0.8781, 0.25], ["F", "8f", 0.135, 0.1981, 0.5538], ["F", "8f", 0.1404, 0.3467, 0.5602]], "relaxed_in": "r²SCAN+rVV10", "starting_structure": "a calculated one from the Materials Cloud three-dimensional crystals database, as copied in the data set Massive Atomic Diversity"}, "values": {"filled_shells": {"K 3p": {"electrons_per_atom": 6.0, "centre_eV": -12.29, "lower_mark_eV": -12.4, "upper_mark_eV": -12.1}, "H 1s": {"electrons_per_atom": 0.4, "centre_eV": -7.62, "lower_mark_eV": -8.6, "upper_mark_eV": -4.7}, "C 2p": {"electrons_per_atom": 2.3, "centre_eV": -6.45, "lower_mark_eV": -10.9, "upper_mark_eV": -1.0}, "O 2p": {"electrons_per_atom": 5.0, "centre_eV": -4.1, "lower_mark_eV": -8.1, "upper_mark_eV": -1.7}, "F 2p": {"electrons_per_atom": 5.2, "centre_eV": -7.04, "lower_mark_eV": -10.1, "upper_mark_eV": -4.4}}, "shares_within_0.3_eV_of_the_valence_band_top_percent": {"C 2p": 59, "O 2p": 29, "F 2p": 10, "H 1s": 1, "the rest": 1}, "shares_within_0.3_eV_of_the_conduction_band_bottom_percent": {"C 2p": 26, "F 2p": 12, "H 1s": 2, "O 2p": 1, "the rest": 60}, "shares_of_the_highest_filled_state_percent": {"C 2p": 59, "O 2p": 31, "F 2p": 9, "the rest": 1}, "shares_of_the_lowest_empty_state_percent": {"C 2p": 24, "F 2p": 11, "H 1s": 2, "the rest": 63}}, "ground_state": {"method": "r²SCAN+rVV10", "program": "our DFT code", "energy_above_hull_meV_per_atom": 336, "magnetic_order": "none"}, "notes_on_the_results": {"notes": ["What a shell has below the lowest energy that is counted, as in the 2s bands of N, O and F, is left out, so its count can be short. That limit may run through a band here, so the marks and centres of C 2p and F 2p may depend on it.", "The highest energy at which K 3p holds most of the states is −12.19 eV, and the next band begins 0.15 eV above that.", "The rest of the states lies in shells that aren't named, such as most elements' outer s, or in no orbital, as between the atoms. At the conduction-band bottom it is so large that the named shells are a poor description. Most metals' empty p shells aren't projected on, so their neighbours' counts and shares take in part of that weight."]}, "run_times": {"this_property": ["Our DFT code, r²SCAN+rVV10 single point with density of states (38 atoms, 4×4×4 k-mesh, 9×9×9 k-mesh for the density of states): 75 s on 16 vCPUs (AMD EPYC)."]}}